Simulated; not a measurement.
{"subject": "Diffusion of H along the Σ3 (110) twist boundary of W (bcc)", "series": ["Solutes and the host's own atoms diffusing along the Σ3 (110) twist boundary of W (bcc), in which the moving element changes", "Diffusion of H along grain boundaries of W (bcc), in which the boundary changes", "Diffusion of H along the Σ3 (110) twist boundary of metals, in which the host changes"], "method": "Plane-wave PAW r²SCAN, at a cutoff of 510 eV, with no spin–orbit coupling, zero-point energy, tunnelling or entropy. The periodic cell has 156 sites and one defect, 9.5 Å from its images. Its size is fixed, as are the atoms at its second boundary, 15.9 Å away on one side and 13.4 Å on the other side. The perfect crystal's cell has 128 sites, and meshes that are about as dense. A learned potential proposed the defect's forms and the hops between them, some of several atoms at once, within about 4.5 Å of the boundary. An optimiser of ours then relaxed on r²SCAN's forces the forms that might be lowest, and the forms and saddles of the lowest routes, aiming at 0.03 eV/Å, on 4 k-points and with a Gaussian smearing of 0.25 eV. Those runs had no spin. Hops in which atoms pass from site to site in a ring round the cell were left out. Each relaxed hop was traced from end to end, in steps that move no atom by more than about 0.7 Å, so a short one may have no points but its ends and its top. No frequencies were calculated. Each energy is a single point on 25 k-points, with a search for lower electronic states, extrapolated from a smearing of 0.15 eV. There the program solves a few k-points and interpolates to the rest, and the search's trials take a coarser mesh. The other methods are such single points on r²SCAN's deciding structures, on 25 k-points, scaled to their own volume of W: PBEsol (480 eV, lengths × 0.9952) and RPBE (480 eV, lengths × 1.0091). Lengths, charges and moments are r²SCAN's. A route is a chain of hops that carries H on without end, at least partly along the named direction, and its migration barrier is its highest point over that defect's lowest form. Each activation energy counts from the lowest state in its own cell, so where the boundary binds the mover it can have a higher one than the crystal and still carry more. An activation energy adds the cost of forming that defect from the lowest state of H in the same cell, with the host's atoms taken from or given to the perfect crystal. H was made to travel only as an interstitial.", "known_errors": "In random cases without a gap, a second search, twice as hard and on another potential, changed the easiest direction's value by 0.03 eV on average (2% of the mean value), and by over 0.1 eV in 4 of 32, and the other direction's by 0.02 eV on average (1% of the mean value), and by over 0.1 eV in 3 of 32. In tests, mostly of metals' grain boundaries, a new search in a cell of about twice the area changed the easiest direction's value by 0.15 eV on average (8% of the mean value), and by over 0.1 eV in 7 of 12, and the other direction's by 0.13 eV on average (6% of the mean value), and by over 0.1 eV in 3 of 11. One ordered boundary or interface at 0 K isn't a real one, which is more disordered and has many routes.", "lab_check": "This sort missed its lab check, of activation energies in metals. Differences between guests in one metal were off by 0.41 eV, or 148% of their measured size. Differences between metals' self-diffusion were off by 0.50 eV, or 54% of their measured size. Most guests' measurements are of the triple product, which includes segregation, and were compared with the route's top over the guest in the perfect crystal. The median of three of our higher-energy boundaries stood for a polycrystal. Each was taken in its easiest direction, though a real polycrystal needs the harder ones too.", "clean_boundary": {"method": "r²SCAN", "crystal": "bcc", "sigma": 3, "disorientation_deg": 60.0, "energy_J_m2": 0.885, "excess_volume_A": 0.08, "work_of_separation_J_m2": 6.17, "roomiest_hole_radius_A": 1.96, "roomiest_hole_radius_in_the_bulk_A": 1.77, "repeat_in_coincidence_cells": 1, "found_by": "A search of 3,055 trials on interatomic potentials, ranked by the learned PET-MAD, varied the grains' slide, the boundary's number of atoms and its repeat, at the crystal's composition. r²SCAN relaxed the lowest candidates, and this is the lowest of those that ended soundly, or the simplest that ties with it."}, "in_the_perfect_crystal": [{"defect": "H on a site", "searched": {"PET-MAD": {"starts": 7, "forms": 2}, "r²SCAN": {"forms": 2}}, "forms": [{"form": "A", "H": {"neighbours_A": {"W": [1.87, 2.23, 2.26, 2.26, 2.28]}, "next_atom_beyond_those_A": 3.38, "Voronoi_volume_A3": 13.8, "from_the_nearest_W_site_A": 1.29, "Bader_charge_e": -0.4}, "over_the_lowest_form_eV": {"r²SCAN": 0.0}}], "lowest_form_over_the_lowest_state_of_H_here_eV": {"r²SCAN": 2.3, "PBEsol": 2.12, "RPBE": 2.0}}, {"defect": "H as an interstitial", "searched": {"PET-MAD": {"starts": 18, "forms": 1, "paths": 11}, "r²SCAN": {"forms": 1, "paths": 1}}, "forms": [{"form": "A", "H": {"neighbours_A": {"W": [1.83, 1.83, 1.84, 1.84]}, "next_atom_beyond_those_A": 2.86, "Voronoi_volume_A3": 8.8, "Bader_charge_e": -0.59}, "over_the_lowest_form_eV": {"r²SCAN": 0.0}}], "lowest_form_over_the_lowest_state_of_H_here_eV": {"r²SCAN": 0.0, "PBEsol": 0.0, "RPBE": 0.0}, "main_hops": [{"hop": 1, "between_forms": ["A", "A"], "atoms_that_move_A": [["H", 1.11]], "H_at_the_top": {"neighbours_A": {"W": [1.77, 1.77, 1.79]}, "next_atom_beyond_those_A": 2.31, "Voronoi_volume_A3": 8.9, "Bader_charge_e": -0.57}, "top_over_its_two_ends_eV": {"r²SCAN": [0.22, 0.22]}, "top_over_the_lowest_form_eV": {"r²SCAN": 0.22}}], "lowest_route_in_any_direction": {"hops_in_a_repeat": 4, "repeat_A": 3.17, "highest_hop": 1, "migration_barrier_eV": {"r²SCAN": 0.22, "PBEsol": 0.21, "RPBE": 0.2}}}], "at_the_boundary": [{"defect": "H on a site", "searched": {"PET-MAD": {"starts": 28, "forms": 14}, "r²SCAN": {"forms": 6}}, "forms": [{"form": "A", "H": {"height_A": 0.51, "neighbours_A": {"W": [1.93, 1.95, 2.11]}, "next_atom_beyond_those_A": 2.64, "Voronoi_volume_A3": 14.1, "from_the_nearest_W_site_A": 1.26, "Bader_charge_e": -0.42}, "over_the_lowest_form_eV": {"r²SCAN": 0.0}}, {"form": "B", "H": {"height_A": 0.2, "neighbours_A": {"W": [1.94, 1.95, 2.11]}, "next_atom_beyond_those_A": 2.65, "Voronoi_volume_A3": 14.2, "from_the_nearest_W_site_A": 1.22, "Bader_charge_e": -0.41}, "over_the_lowest_form_eV": {"r²SCAN": 0.02}}, {"form": "C", "H": {"height_A": 0.36, "neighbours_A": {"W": [1.95, 1.95, 2.11]}, "next_atom_beyond_those_A": 2.64, "Voronoi_volume_A3": 14.2, "from_the_nearest_W_site_A": 1.21, "Bader_charge_e": -0.41}, "over_the_lowest_form_eV": {"r²SCAN": 0.05}}], "lowest_form_over_the_lowest_state_of_H_here_eV": {"r²SCAN": 2.53, "PBEsol": 2.5, "RPBE": 2.29}}, {"defect": "H as an interstitial", "searched": {"PET-MAD": {"starts": 160, "forms": 68, "paths": 739}, "r²SCAN": {"forms": 12, "paths": 11, "further_tops_looked_at": 18}}, "forms": [{"form": "A", "H": {"height_A": 0.21, "neighbours_A": {"W": [1.96, 1.96, 2.02, 2.03, 2.03]}, "next_atom_beyond_those_A": 2.53, "Voronoi_volume_A3": 9.0, "Bader_charge_e": -0.49}, "over_the_lowest_form_eV": {"r²SCAN": 0.0}}, {"form": "B", "H": {"height_A": 0.42, "neighbours_A": {"W": [1.84, 1.85, 1.85, 1.89]}, "next_atom_beyond_those_A": 2.9, "Voronoi_volume_A3": 9.3, "Bader_charge_e": -0.58}, "over_the_lowest_form_eV": {"r²SCAN": 0.26}}, {"form": "C", "H": {"height_A": 0.41, "neighbours_A": {"W": [1.84, 1.85, 1.86, 1.89]}, "next_atom_beyond_those_A": 2.89, "Voronoi_volume_A3": 9.3, "Bader_charge_e": -0.58}, "over_the_lowest_form_eV": {"r²SCAN": 0.26}}, {"form": "D", "H": {"height_A": 0.58, "neighbours_A": {"W": [1.84, 1.85, 1.86, 1.88]}, "next_atom_beyond_those_A": 2.89, "Voronoi_volume_A3": 9.3, "Bader_charge_e": -0.58}, "over_the_lowest_form_eV": {"r²SCAN": 0.26}}, {"form": "E", "H": {"height_A": 0.58, "neighbours_A": {"W": [1.84, 1.85, 1.86, 1.88]}, "next_atom_beyond_those_A": 2.89, "Voronoi_volume_A3": 9.3, "Bader_charge_e": -0.58}, "over_the_lowest_form_eV": {"r²SCAN": 0.26}}, {"form": "F", "H": {"height_A": 0.63, "neighbours_A": {"W": [1.82, 1.85, 1.85, 1.87]}, "next_atom_beyond_those_A": 2.85, "Voronoi_volume_A3": 9.2, "Bader_charge_e": -0.58}, "over_the_lowest_form_eV": {"r²SCAN": 0.31}}, {"form": "G", "H": {"height_A": 0.63, "neighbours_A": {"W": [1.82, 1.85, 1.85, 1.87]}, "next_atom_beyond_those_A": 2.85, "Voronoi_volume_A3": 9.2, "Bader_charge_e": -0.58}, "over_the_lowest_form_eV": {"r²SCAN": 0.31}}, {"form": "H", "H": {"height_A": 0.09, "neighbours_A": {"W": [1.85, 1.85, 1.86, 1.86]}, "next_atom_beyond_those_A": 2.9, "Voronoi_volume_A3": 9.2, "Bader_charge_e": -0.58}, "over_the_lowest_form_eV": {"r²SCAN": 0.32}}, {"form": "I", "H": {"height_A": 0.08, "neighbours_A": {"W": [1.85, 1.85, 1.86, 1.86]}, "next_atom_beyond_those_A": 2.89, "Voronoi_volume_A3": 9.2, "Bader_charge_e": -0.58}, "over_the_lowest_form_eV": {"r²SCAN": 0.32}}], "lowest_form_over_the_lowest_state_of_H_here_eV": {"r²SCAN": 0.0, "PBEsol": 0.0, "RPBE": 0.0}, "main_hops": [{"hop": 1, "between_forms": ["G", "F"], "atoms_that_move_A": [["H", 1.09]], "H_at_the_top": {"height_A": 0.66, "neighbours_A": {"W": [1.78, 1.79, 1.79]}, "next_atom_beyond_those_A": 2.32, "Voronoi_volume_A3": 9.3, "Bader_charge_e": -0.57}, "top_over_its_two_ends_eV": {"r²SCAN": [0.17, 0.17]}, "top_over_the_lowest_form_eV": {"r²SCAN": 0.47}}, {"hop": 2, "between_forms": ["C", "H"], "atoms_that_move_A": [["H", 1.11]], "H_at_the_top": {"height_A": 0.14, "neighbours_A": {"W": [1.8, 1.8, 1.81]}, "next_atom_beyond_those_A": 2.3, "Voronoi_volume_A3": 9.3, "Bader_charge_e": -0.56}, "top_over_its_two_ends_eV": {"r²SCAN": [0.22, 0.16]}, "top_over_the_lowest_form_eV": {"r²SCAN": 0.48}}, {"hop": 3, "between_forms": ["H", "B"], "atoms_that_move_A": [["H", 1.12]], "H_at_the_top": {"height_A": 0.14, "neighbours_A": {"W": [1.8, 1.8, 1.81]}, "next_atom_beyond_those_A": 2.31, "Voronoi_volume_A3": 9.3, "Bader_charge_e": -0.56}, "top_over_its_two_ends_eV": {"r²SCAN": [0.16, 0.22]}, "top_over_the_lowest_form_eV": {"r²SCAN": 0.48}}, {"hop": 4, "between_forms": ["I", "E"], "atoms_that_move_A": [["H", 1.11]], "H_at_the_top": {"height_A": 0.3, "neighbours_A": {"W": [1.8, 1.8, 1.81]}, "next_atom_beyond_those_A": 2.3, "Voronoi_volume_A3": 9.3, "Bader_charge_e": -0.56}, "top_over_its_two_ends_eV": {"r²SCAN": [0.16, 0.22]}, "top_over_the_lowest_form_eV": {"r²SCAN": 0.48}}, {"hop": 5, "between_forms": ["I", "D"], "atoms_that_move_A": [["H", 1.12]], "H_at_the_top": {"height_A": 0.3, "neighbours_A": {"W": [1.8, 1.8, 1.81]}, "next_atom_beyond_those_A": 2.3, "Voronoi_volume_A3": 9.3, "Bader_charge_e": -0.56}, "top_over_its_two_ends_eV": {"r²SCAN": [0.17, 0.22]}, "top_over_the_lowest_form_eV": {"r²SCAN": 0.48}}, {"hop": 6, "between_forms": ["G", "H"], "atoms_that_move_A": [["H", 1.12]], "H_at_the_top": {"height_A": 0.32, "neighbours_A": {"W": [1.8, 1.81, 1.84, 2.28, 2.28]}, "next_atom_beyond_those_A": 2.89, "Voronoi_volume_A3": 9.3, "Bader_charge_e": -0.55}, "top_over_its_two_ends_eV": {"r²SCAN": [0.18, 0.17]}, "top_over_the_lowest_form_eV": {"r²SCAN": 0.49}}, {"hop": 7, "between_forms": ["F", "H"], "atoms_that_move_A": [["H", 1.13]], "H_at_the_top": {"height_A": 0.33, "neighbours_A": {"W": [1.79, 1.81, 1.83, 2.28, 2.3]}, "next_atom_beyond_those_A": 2.9, "Voronoi_volume_A3": 9.3, "Bader_charge_e": -0.55}, "top_over_its_two_ends_eV": {"r²SCAN": [0.18, 0.18]}, "top_over_the_lowest_form_eV": {"r²SCAN": 0.49}}], "lowest_route_along_[1-12]": {"hops_in_a_repeat": 8, "repeat_A": {"[1-12]": 7.76, "[1-1-1]": 0.0}, "highest_hop": 5, "migration_barrier_eV": {"r²SCAN": 0.48, "PBEsol": 0.5, "RPBE": 0.45}}, "lowest_route_along_[1-1-1]": {"hops_in_a_repeat": 3, "repeat_A": {"[1-12]": 0.0, "[1-1-1]": 2.74}, "highest_hop": 7, "migration_barrier_eV": {"r²SCAN": 0.49, "PBEsol": 0.51, "RPBE": 0.46}}}], "result": {"in the perfect crystal": {"carried_in_r²SCAN_by": "H as an interstitial", "activation_energy_eV": {"r²SCAN": 0.22, "PBEsol": 0.21, "RPBE": 0.2}}, "along [1-12]": {"carried_in_r²SCAN_by": "H as an interstitial", "activation_energy_eV": {"r²SCAN": 0.48, "PBEsol": 0.5, "RPBE": 0.45}}, "along [1-1-1]": {"carried_in_r²SCAN_by": "H as an interstitial", "activation_energy_eV": {"r²SCAN": 0.49, "PBEsol": 0.51, "RPBE": 0.46}}, "segregation_energy_eV_negative_if_bound": {"r²SCAN": -0.65, "PBEsol": -0.67, "RPBE": -0.61}, "easiest_top_over_the_lowest_state_in_the_perfect_crystal_eV": {"r²SCAN": -0.17, "PBEsol": -0.17, "RPBE": -0.16}, "easiest_direction_less_the_perfect_crystal_eV": {"r²SCAN": 0.27, "PBEsol": 0.3, "RPBE": 0.25}, "agreement": "The methods agree on the sign. In r²SCAN, PBEsol and RPBE the activation energy is higher along the boundary. They span 0.05 eV, or 17% of the largest.", "with_the_segregation_energy_counted": {"about": "That difference plus the segregation energy is the change in the activation energy of the flux of H, while it's dilute and in equilibrium with the perfect crystal. A strongly bound one soon fills its sites, and then gains less.", "easiest_direction_less_the_perfect_crystal_eV": {"r²SCAN": -0.38, "PBEsol": -0.37, "RPBE": -0.36}, "agreement": "The methods agree on the sign. In r²SCAN, PBEsol and RPBE that flux has a lower activation energy along the boundary. They span 0.02 eV, or 5% of the largest."}, "log10_rates": {"about": "The common logarithm of (kT/h) exp(−E/kT), per second, with that activation energy as E. The prefactor is assumed, and entropies and correlation are left out, so it may be off by a few powers of ten.", "at_100_C": {"easiest direction": {"r²SCAN": 6.4, "PBEsol": 6.1, "RPBE": 6.8, "spread": 0.7}, "perfect crystal": {"r²SCAN": 9.9, "PBEsol": 10.1, "RPBE": 10.2, "spread": 0.3}}, "at_400_C": {"easiest direction": {"r²SCAN": 9.6, "PBEsol": 9.4, "RPBE": 9.8, "spread": 0.4}, "perfect crystal": {"r²SCAN": 11.5, "PBEsol": 11.6, "RPBE": 11.6, "spread": 0.1}}}}, "structures": {"of": "H as an interstitial, at the boundary, relaxed in r²SCAN", "cell_A": [[7.7624, 5.4888, 0.0], [-7.7624, 5.4888, 0.0], [3.8812, 0.0, 29.2921]], "boundary_at_z_A": 14.65, "symbols": "W W W W W W W W W W W W W W W W W W W W W W W W W W W W W W W W W W W W W W W W W W W W W W W W W W W W W W W W W W W W W W W W W W W W W W W W W W W W W W W W W W W W W W W W W W W W W W W W W W W W W W W W W W W W W W W W W W W W W W W W W W W W W W W W W W W W W W W W W W W W W W W W W W W W W W W W W W W W H", "lowest_form_A": [[10.36, 1.82, 26.9], [5.17, 0.93, 26.9], [7.76, 0.0, 26.98], [3.88, 0.0, 29.22], [6.48, 0.93, 29.29], [9.05, 1.82, 29.29], [10.36, 4.56, 26.9], [5.17, 3.67, 26.9], [7.76, 2.74, 26.98], [3.88, 2.74, 29.22], [6.48, 3.67, 29.29], [9.05, 4.56, 29.29], [10.36, 7.31, 26.9], [5.17, 6.42, 26.9], [7.76, 5.49, 26.98], [3.88, 5.49, 29.22], [6.48, 6.42, 29.29], [9.05, 7.31, 29.29], [10.36, 10.05, 26.9], [5.17, 9.16, 26.9], [7.76, 8.23, 26.98], [3.88, 8.23, 29.22], [6.48, 9.16, 29.29], [9.05, 10.05, 29.29], [1.29, 1.83, 2.2], [6.47, 0.92, 2.2], [3.88, 0.0, 2.22], [7.76, 0.0, 4.44], [5.18, 1.83, 4.44], [2.59, 0.92, 4.44], [6.47, 0.91, 6.68], [1.29, 1.83, 6.68], [3.88, 0.0, 6.68], [2.59, 0.92, 8.92], [5.18, 1.83, 8.92], [7.76, 0.0, 8.93], [3.89, 0.0, 11.14], [6.48, 0.92, 11.16], [9.06, 1.83, 11.16], [5.17, 1.82, 13.37], [2.62, 0.97, 13.35], [7.76, -0.0, 13.44], [3.89, -0.0, 15.69], [9.05, 0.92, 15.76], [6.48, 1.81, 15.76], [2.59, 1.83, 17.98], [5.17, 0.91, 17.97], [7.76, -0.0, 17.99], [3.88, -0.0, 20.21], [6.46, 1.82, 20.21], [9.05, 0.91, 20.21], [5.17, 0.92, 22.45], [10.35, 1.83, 22.45], [7.76, -0.0, 22.46], [3.88, -0.0, 24.68], [9.05, 0.91, 24.7], [6.47, 1.83, 24.7], [1.29, 4.57, 2.2], [6.47, 3.66, 2.2], [3.88, 2.74, 2.22], [7.76, 2.74, 4.44], [5.18, 4.57, 4.44], [2.59, 3.66, 4.44], [6.47, 3.66, 6.68], [1.29, 4.58, 6.68], [3.88, 2.75, 6.68], [2.59, 3.66, 8.92], [5.18, 4.57, 8.92], [7.77, 2.75, 8.93], [3.89, 2.75, 11.14], [6.48, 3.66, 11.16], [9.06, 4.57, 11.16], [5.17, 4.57, 13.37], [2.6, 3.68, 13.37], [7.76, 2.73, 13.44], [3.88, 2.74, 15.68], [9.04, 3.64, 15.78], [6.47, 4.56, 15.76], [2.59, 4.57, 17.97], [5.17, 3.66, 17.97], [7.76, 2.74, 17.99], [3.88, 2.74, 20.21], [6.46, 4.57, 20.21], [9.05, 3.66, 20.21], [5.17, 3.66, 22.46], [10.35, 4.57, 22.46], [7.76, 2.74, 22.46], [3.88, 2.74, 24.68], [9.05, 3.66, 24.7], [6.47, 4.57, 24.7], [1.29, 7.32, 2.2], [6.47, 6.4, 2.2], [3.88, 5.49, 2.22], [7.76, 5.49, 4.44], [5.18, 7.32, 4.44], [2.59, 6.41, 4.44], [6.47, 6.4, 6.68], [1.29, 7.32, 6.68], [3.88, 5.49, 6.68], [2.59, 6.41, 8.92], [5.18, 7.32, 8.92], [7.76, 5.49, 8.93], [3.88, 5.49, 11.14], [6.48, 6.4, 11.16], [9.06, 7.32, 11.16], [5.17, 7.31, 13.37], [2.6, 6.41, 13.37], [7.76, 5.48, 13.44], [3.88, 5.49, 15.69], [9.04, 6.45, 15.79], [6.47, 7.31, 15.76], [2.59, 7.32, 17.97], [5.17, 6.4, 17.97], [7.76, 5.48, 17.99], [3.88, 5.49, 20.21], [6.46, 7.31, 20.21], [9.05, 6.4, 20.22], [5.17, 6.4, 22.45], [10.35, 7.32, 22.46], [7.76, 5.49, 22.46], [3.88, 5.49, 24.68], [9.05, 6.4, 24.7], [6.47, 7.32, 24.7], [1.29, 10.06, 2.2], [6.47, 9.15, 2.2], [3.88, 8.23, 2.22], [7.76, 8.23, 4.44], [5.18, 10.06, 4.44], [2.59, 9.15, 4.44], [6.47, 9.15, 6.68], [1.29, 10.07, 6.68], [3.88, 8.23, 6.68], [2.59, 9.15, 8.92], [5.18, 10.06, 8.92], [7.76, 8.24, 8.93], [3.89, 8.23, 11.14], [6.48, 9.15, 11.16], [9.06, 10.06, 11.16], [5.17, 10.06, 13.37], [2.61, 9.14, 13.35], [7.77, 8.24, 13.45], [3.88, 8.23, 15.69], [9.05, 9.16, 15.76], [6.47, 10.05, 15.76], [2.59, 10.06, 17.97], [5.17, 9.14, 17.97], [7.76, 8.23, 17.99], [3.88, 8.23, 20.21], [6.46, 10.06, 20.21], [9.05, 9.15, 20.21], [5.17, 9.15, 22.45], [10.35, 10.06, 22.45], [7.76, 8.23, 22.46], [3.88, 8.23, 24.68], [9.05, 9.15, 24.7], [6.47, 10.06, 24.7], [1.72, -0.39, 14.44]], "top_of_the_easiest_route_A": [[10.36, 1.82, 26.9], [5.17, 0.93, 26.9], [7.76, 0.0, 26.98], [3.88, 0.0, 29.22], [6.48, 0.93, 29.29], [9.05, 1.82, 29.29], [10.36, 4.56, 26.9], [5.17, 3.67, 26.9], [7.76, 2.74, 26.98], [3.88, 2.74, 29.22], [6.48, 3.67, 29.29], [9.05, 4.56, 29.29], [10.36, 7.31, 26.9], [5.17, 6.42, 26.9], [7.76, 5.49, 26.98], [3.88, 5.49, 29.22], [6.48, 6.42, 29.29], [9.05, 7.31, 29.29], [10.36, 10.05, 26.9], [5.17, 9.16, 26.9], [7.76, 8.23, 26.98], [3.88, 8.23, 29.22], [6.48, 9.16, 29.29], [9.05, 10.05, 29.29], [1.29, 1.82, 2.2], [6.47, 0.91, 2.2], [3.88, -0.0, 2.22], [7.77, -0.01, 4.44], [5.18, 1.82, 4.44], [2.59, 0.91, 4.44], [6.48, 0.9, 6.68], [1.3, 1.82, 6.68], [3.89, -0.01, 6.68], [2.59, 0.9, 8.92], [5.19, 1.81, 8.92], [7.77, -0.02, 8.92], [3.89, -0.02, 11.14], [6.48, 0.89, 11.15], [9.07, 1.8, 11.15], [5.17, 1.78, 13.36], [2.6, 0.91, 13.37], [7.77, -0.04, 13.44], [3.88, 0.01, 15.68], [9.04, 0.94, 15.76], [6.47, 1.83, 15.76], [2.59, 1.84, 17.97], [5.17, 0.93, 17.97], [7.76, 0.02, 17.99], [3.88, 0.01, 20.21], [6.46, 1.84, 20.22], [9.05, 0.93, 20.21], [5.17, 0.92, 22.46], [10.34, 1.84, 22.46], [7.76, 0.01, 22.46], [3.88, 0.0, 24.68], [9.05, 0.92, 24.7], [6.47, 1.83, 24.7], [1.29, 4.57, 2.2], [6.48, 3.66, 2.2], [3.88, 2.74, 2.22], [7.77, 2.74, 4.44], [5.18, 4.56, 4.44], [2.59, 3.65, 4.44], [6.48, 3.64, 6.68], [1.3, 4.56, 6.68], [3.89, 2.73, 6.68], [2.6, 3.64, 8.92], [5.19, 4.56, 8.92], [7.77, 2.73, 8.92], [3.89, 2.72, 11.14], [6.48, 3.64, 11.15], [9.07, 4.55, 11.15], [5.17, 4.54, 13.37], [2.61, 3.65, 13.37], [7.8, 2.64, 13.38], [3.88, 2.75, 15.69], [9.05, 3.68, 15.77], [6.44, 4.62, 15.84], [2.58, 4.59, 17.97], [5.16, 3.67, 17.99], [7.75, 2.76, 17.99], [3.87, 2.75, 20.21], [6.46, 4.58, 20.22], [9.05, 3.67, 20.21], [5.17, 3.67, 22.46], [10.34, 4.58, 22.46], [7.76, 2.75, 22.46], [3.88, 2.75, 24.68], [9.05, 3.66, 24.7], [6.47, 4.58, 24.7], [1.29, 7.31, 2.2], [6.47, 6.4, 2.2], [3.88, 5.48, 2.22], [7.77, 5.48, 4.44], [5.18, 7.31, 4.44], [2.59, 6.4, 4.44], [6.48, 6.39, 6.68], [1.3, 7.31, 6.68], [3.89, 5.48, 6.68], [2.6, 6.39, 8.91], [5.18, 7.3, 8.92], [7.77, 5.47, 8.92], [3.9, 5.47, 11.14], [6.48, 6.39, 11.16], [9.07, 7.3, 11.15], [5.17, 7.29, 13.37], [2.61, 6.39, 13.37], [7.79, 5.53, 13.4], [3.86, 5.5, 15.69], [9.04, 6.43, 15.76], [6.47, 7.34, 15.76], [2.58, 7.34, 17.97], [5.16, 6.42, 17.98], [7.76, 5.51, 18.0], [3.87, 5.5, 20.21], [6.46, 7.33, 20.22], [9.05, 6.42, 20.22], [5.17, 6.41, 22.46], [10.34, 7.32, 22.46], [7.76, 5.5, 22.46], [3.88, 5.49, 24.68], [9.05, 6.41, 24.7], [6.47, 7.32, 24.7], [1.29, 10.06, 2.2], [6.47, 9.14, 2.2], [3.88, 8.23, 2.22], [7.77, 8.22, 4.44], [5.18, 10.05, 4.44], [2.59, 9.14, 4.44], [6.48, 9.13, 6.68], [1.3, 10.05, 6.68], [3.89, 8.22, 6.68], [2.6, 9.13, 8.92], [5.18, 10.04, 8.92], [7.77, 8.22, 8.92], [3.89, 8.21, 11.14], [6.48, 9.13, 11.16], [9.07, 10.04, 11.16], [5.17, 10.03, 13.37], [2.6, 9.13, 13.37], [7.77, 8.23, 13.44], [3.87, 8.25, 15.68], [9.05, 9.17, 15.76], [6.47, 10.07, 15.76], [2.58, 10.08, 17.97], [5.16, 9.16, 17.97], [7.76, 8.25, 17.99], [3.87, 8.25, 20.21], [6.46, 10.07, 20.21], [9.05, 9.16, 20.21], [5.17, 9.16, 22.46], [10.34, 10.07, 22.46], [7.76, 8.24, 22.46], [3.88, 8.24, 24.68], [9.05, 9.15, 24.7], [6.47, 10.07, 24.7], [-0.48, -1.41, 14.35]]}, "run_times": ["search for forms and paths on the learned potential PET-MAD, 14 runs (128 to 157 atoms): 1 to 263 s each on 8 vCPUs (AMD EPYC, AMD EPYC 9755, Intel Xeon).", "search for forms and paths on the learned potential PET-MAD (157 atoms): 8,244 s on 16 vCPUs (AMD EPYC 9755).", "force constants on the learned potential PET-MAD, from which DFT's optimiser starts, 14 runs (156 to 157 atoms): 47 to 171 s each on 8 vCPUs (AMD EPYC 9755).", "r²SCAN relaxations of forms, paths and saddles in the DFT code, 19 runs (156 to 157 atoms): 20 to 124 s each on one H100.", "r²SCAN single point, with a search for lower electronic states, in the DFT code, 23 runs (128 to 157 atoms): 36 to 75 s each on one H100.", "PBEsol stresses of the perfect crystal, for its lattice, in the DFT code (1 atoms): 4 s on 16 vCPUs (AMD EPYC).", "PBEsol single point, with a search for lower electronic states, in the DFT code, 8 runs (156 to 157 atoms): 32 to 50 s each on one H100.", "RPBE stresses of the perfect crystal, for its lattice, in the DFT code (1 atoms): 5 s on 16 vCPUs (AMD EPYC).", "RPBE single point, with a search for lower electronic states, in the DFT code, 8 runs (156 to 157 atoms): 30 to 44 s each on one H100.", "r²SCAN relaxations of forms, paths and saddles in the DFT code, 3 runs (128 to 129 atoms): 517 to 1,057 s each on 8 vCPUs (AMD EPYC 9755).", "PBEsol single point, with a search for lower electronic states, in the DFT code, 4 runs (128 to 129 atoms): 151 to 413 s each on 16 vCPUs (Intel Xeon).", "RPBE single point, with a search for lower electronic states, in the DFT code, 4 runs (128 to 129 atoms): 161 to 369 s each on 16 vCPUs (AMD EPYC, Intel Xeon).", "r²SCAN single point, with a search for lower electronic states, in the DFT code (128 atoms): 710 s on 16 vCPUs (Intel Xeon)."]}